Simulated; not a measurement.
{"formula": "K2InCl5·H2O", "space_group": "Pnma", "property": "band gap", "method": {"name": "HSE06, without phonons or spin–orbit coupling, but for the values that name the coupling", "program": "dft", "known_error": "In our tests on crystals other than halides to which it gave 4 to 6 eV, HSE06 missed 14 measured band gaps by 0.4 eV on average, nearly always too narrow, and 28 edges of absorption by as much, either way."}, "values": {"band_gap_eV": 5.08, "gap_type": "direct", "valence_top_at": "Γ", "conduction_bottom_at": "Γ", "least_direct_gap_eV": 5.08, "band_gap_with_spin_orbit_eV": 5.08}, "structure": {"cell": {"a": 14.017, "b": 9.55, "c": 7.54}, "sites": [["K", "8d", 0.1522, 0.002, 0.1205], ["In", "4c", 0.3906, 0.25, 0.1911], ["O", "4c", 0.0223, 0.25, 0.4655], ["H", "8d", 0.0424, 0.1677, 0.5333], ["Cl", "4c", 0.2439, 0.25, 0.3782], ["Cl", "4c", 0.2935, 0.25, 0.9108], ["Cl", "4c", 0.4939, 0.25, 0.4662], ["Cl", "8d", 0.1033, 0.4876, 0.6945]], "relaxed_in": "r²SCAN", "starting_structure": "a measured one from the Crystallography Open Database"}, "ground_state": {"method": "r²SCAN", "program": "dft", "energy_above_hull_meV_per_atom": 0, "band_gap_eV": 4.26, "magnetic_order": "none"}, "notes_on_the_results": {"notes": ["Spin–orbit coupling doesn't change the gap in r²SCAN on this structure, and so is taken not to change HSE06's."]}, "run_times": {"this_property": ["HSE06 single point with band energies (44 atoms, 4 k-points, bands at 6 k-points): 33 s on 32 vCPUs (AMD EPYC).", "r²SCAN+SOC single point with band energies (44 atoms, 12 k-points, with a search for the band edges over many further k-points): 50 s on 16 vCPUs (AMD EPYC).", "Together these used 31 vCPU-minutes.", "Of these, the runs added for a study of the band edges with spin–orbit coupling (methods run: r²SCAN+SOC) used 13 vCPU-minutes.", "A calculation may also rest on runs that weren't added for it."]}}